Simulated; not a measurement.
{"material": "amorphous SiO₂/largely crystalline HfO₂ with an oxide layer of Ga, at 10.9×10¹⁴ cations/cm²", "family": "thinner and thicker dipole layers between amorphous silica and largely crystalline hafnia", "design": {"dopant": "Ga", "codopant": null, "share": 50, "cations": 12}, "added_cations_1e14_per_cm2": {"Ga": 10.88}, "method": "Learned potentials made this structure. NEP89 quenched the two films, and PET-MAD relaxed them, and then, with every mass set to 25 u, melted the middle of the stack at 5000 K, held it at 3200 K for 4.5 ps, cooled it to 1400 K in 9 ps and then to 100 K, and relaxed it. r²SCAN at 500 eV (PAW, Γ point, dipole correction) then relaxed it for up to 12 steps, towards 0.12 eV/Å. Atoms tagged 0 stayed where the potentials put them, and those tagged 2 moved as one body. The undoped stacks' and crystalline oxides' values were calculated beforehand in the DFT code, with the same PAW files. A threshold shift is the vacuum step of a blank, which is the same stack with a layer of HfO₂, less this stack's. The blank's layer has as many cations as this one. What HSE06 adds to the blank is taken from a blank with eight. No cell was tested for whether bonds still join the silica to the hafnia.", "check_against_measurements": "At this dose the method failed its check. With La, Al and Y, mean shifts from the blank were 0.37 V off, where predicting no shift gives 0.29, though the three came out in the measured order. From the stack with no layer, which wasn't the check's zero, they were 0.20 V off. The measured values were interpolated or scaled from other doses, and the other elements and quantities are unchecked at this one. No measured shift was compared for Ga.", "limits": "There is no silicon channel, gate metal or fixed charge, and the layer was put at the interface by hand. The potentials have no explicit long-range electrostatics. PET-MAD's energies favour large dipoles more than r²SCAN's do, so it probably exaggerates differences between layers. The slab's free faces can set its gap. The melt's height is fixed by an assumed volume for each oxide, which the added thickness mostly repeats.", "note": "This is one small glass. Its step scatters from glass to glass by 0.6 to 1.2 V, depending on the layer, so only the mean of many is a prediction. A state's shares are as the DFT code divides it among the atoms, and another division would give other shares.", "zero_of_the_shifts": "The blank only adds HfO₂ to HfO₂, which should shift nothing, yet its vacuum step lies 0.41 ± 0.05 V from that of the stack with no layer, for an unknown cause. So the zero of these shifts is unsure by about that much, and those from the blank were mostly more negative than the measured ones.", "threshold_shift_of_all_cells_V": {"mean": 0.132, "standard_error": 0.076, "cells": 128, "mean_from_the_stack_with_no_layer": 0.542}, "r2SCAN": {"vacuum_step_hafnia_less_silica_eV": -1.844, "slab_gap_eV": 3.355, "highest_filled_state_shares": {"Si": 0.03, "O": 0.96, "Hf": 0.0, "Ga": 0.01}, "lowest_empty_state_shares": {"Si": 0.02, "O": 0.55, "Hf": 0.08, "Ga": 0.35}, "threshold_shift_V": 0.124, "largest_force_left_eV_per_angstrom": 0.08, "dopants": {"Ga": {"effective_coordination_number": 3.99, "oxygen_bond_angstrom": 1.867, "share_of_its_oxygens_on_Si": 0.36, "share_of_its_oxygens_on_Hf": 0.55}}, "Si_O_Si_bridges": 42, "oxygens_on_one_Si": 12, "O_O_bonds": 0}, "structure_from_the_learned_potentials": {"cell_angstrom": [10.5, 10.5, 30.0], "elements": "Si O O Si Si O O O O Si O O O Si O Si O Si O O O O Si O Si Si Si Si O O Si O O O Si Si Si Si O O O O Si O O O Si O O O O O O O O Si O O O O O O O O O Si O Si O Si O Si O O O Hf O O Hf O Hf Hf Hf O O Hf Hf O Hf O O O Hf O Hf O O O O O Hf Hf O O Hf O Hf O O O O O O Hf Hf O O Hf O O O O O Hf O Hf O O O Hf O Hf O O O Hf Hf O O Hf O O O O O O O O Ga Ga O Ga Ga O O O O O Ga Ga O Ga Ga Ga O O O O O O Ga O Ga Ga", "tags": "011110101110101011011100011100110011010010000101001111111101111000100001212211212121211222211211112122212211112111122122121122222212211212112121111111111111111111111111111111", "positions_angstrom": [[6.169, 8.598, 8.663], [6.799, 9.765, 11.538], [9.776, 3.158, 9.937], [9.929, 9.918, 11.218], [7.955, 4.971, 13.196], [3.147, 6.063, 6.904], [1.927, 7.334, 11.463], [7.966, 6.501, 6.161], [5.394, 8.115, 10.0], [6.309, 8.246, 11.356], [0.241, 3.998, 12.398], [3.481, 0.656, 8.324], [6.346, 4.948, 13.291], [1.668, 5.991, 7.594], [8.658, 6.315, 13.774], [1.436, 3.488, 6.295], [1.492, 3.178, 14.633], [1.5, 8.425, 12.537], [7.749, 8.847, 8.855], [10.383, 10.33, 15.044], [5.086, 1.176, 10.363], [2.79, 8.689, 13.422], [9.06, 3.06, 6.641], [9.16, 4.525, 7.285], [2.323, 1.757, 8.512], [9.83, 4.286, 11.095], [5.148, 3.824, 13.138], [1.511, 6.129, 10.535], [2.502, 4.258, 5.282], [5.231, 5.897, 5.504], [8.622, 7.742, 9.667], [8.349, 4.551, 11.689], [0.892, 1.212, 9.033], [1.892, 6.64, 9.074], [4.394, 8.807, 13.597], [9.51, 0.54, 13.842], [6.396, 6.218, 6.648], [10.084, 6.702, 14.452], [6.425, 4.864, 7.585], [9.197, 1.808, 7.674], [2.135, 8.284, 17.354], [5.918, 7.503, 7.504], [6.14, 3.351, 7.008], [2.119, 2.193, 6.959], [5.834, 2.175, 8.078], [2.941, 2.853, 9.543], [3.899, 4.96, 5.932], [4.753, 10.361, 13.379], [10.445, 3.09, 5.7], [4.702, 3.563, 6.259], [4.137, 4.066, 14.344], [3.806, 8.604, 19.138], [2.386, 4.876, 10.974], [2.309, 2.478, 12.122], [5.336, 7.85, 12.616], [3.072, 3.436, 11.04], [4.543, 3.751, 11.642], [9.358, 0.602, 10.241], [7.493, 2.953, 6.126], [10.445, 5.682, 10.558], [7.61, 7.275, 10.917], [9.822, 8.517, 10.408], [0.368, 7.678, 13.46], [9.209, 6.753, 8.492], [0.376, 6.528, 6.674], [5.028, 0.92, 8.742], [9.138, 10.034, 12.636], [9.854, 1.72, 9.157], [5.696, 10.062, 8.242], [9.309, 6.097, 7.044], [1.32, 4.409, 7.655], [1.076, 2.814, 13.125], [7.385, 10.028, 22.9], [7.446, 8.556, 19.175], [2.132, 2.292, 24.666], [5.636, 3.664, 23.19], [3.882, 6.018, 18.795], [0.662, 5.912, 18.525], [3.887, 6.247, 24.293], [2.094, 8.581, 21.026], [2.135, 3.662, 23.193], [5.624, 9.768, 19.259], [9.135, 8.914, 23.193], [3.888, 0.644, 18.946], [5.638, 5.102, 24.717], [7.379, 1.963, 20.629], [0.411, 7.256, 20.563], [7.384, 7.502, 22.709], [0.387, 6.249, 24.293], [0.382, 7.501, 22.709], [9.135, 7.543, 24.666], [9.338, 10.114, 17.36], [2.038, 9.915, 19.047], [5.637, 10.352, 24.716], [2.247, 4.516, 19.179], [5.222, 1.355, 16.802], [9.143, 6.093, 20.356], [7.628, 3.035, 18.886], [2.132, 7.542, 24.668], [2.721, 3.397, 17.183], [2.134, 8.913, 23.194], [7.387, 6.249, 24.292], [3.88, 7.501, 22.71], [9.838, 2.417, 16.586], [0.386, 0.999, 24.291], [0.385, 10.026, 22.903], [0.388, 2.001, 20.586], [5.529, 6.155, 20.924], [0.282, 0.698, 18.996], [0.429, 3.452, 19.128], [0.382, 2.25, 22.707], [6.812, 3.344, 16.283], [4.112, 3.466, 19.293], [9.173, 4.496, 19.108], [7.348, 7.183, 20.603], [9.135, 10.352, 24.716], [3.879, 2.25, 22.707], [3.944, 7.415, 17.231], [0.387, 4.778, 22.904], [2.136, 10.351, 24.717], [2.158, 3.348, 20.972], [5.633, 2.294, 24.662], [2.102, 6.009, 20.669], [3.774, 7.247, 20.634], [2.138, 5.101, 24.718], [3.886, 1.0, 24.291], [9.133, 2.294, 24.662], [3.886, 4.777, 22.903], [5.633, 7.543, 24.665], [9.136, 3.664, 23.191], [9.069, 0.814, 20.82], [7.386, 1.0, 24.289], [3.885, 10.026, 22.903], [9.1, 3.389, 20.992], [4.592, 8.236, 15.12], [5.635, 8.914, 23.192], [3.893, 1.916, 20.636], [7.381, 2.253, 22.706], [5.814, 3.388, 21.085], [9.097, 9.861, 19.385], [9.137, 5.102, 24.716], [9.128, 8.536, 21.093], [7.386, 4.779, 22.901], [5.626, 8.636, 20.998], [5.867, 6.352, 16.424], [0.287, 5.368, 15.043], [5.976, 2.365, 13.245], [2.031, 0.538, 17.177], [7.028, 5.114, 17.0], [6.285, 8.123, 15.875], [7.722, 8.639, 15.049], [1.051, 6.825, 16.947], [3.518, 1.696, 17.3], [10.09, 7.507, 15.928], [10.472, 1.648, 13.196], [7.234, 0.588, 18.81], [8.139, 0.996, 14.56], [6.973, 5.467, 18.92], [7.174, 2.482, 14.656], [2.746, 4.263, 15.506], [5.64, 0.831, 20.779], [0.219, 0.882, 16.86], [6.733, 1.981, 17.584], [5.64, 0.604, 11.986], [0.296, 8.662, 19.165], [2.63, 5.999, 16.236], [8.491, 3.808, 14.263], [8.876, 4.973, 17.085], [2.118, 0.809, 20.688], [0.974, 9.774, 11.791], [9.189, 9.145, 15.877], [5.498, 8.814, 17.422], [5.466, 4.71, 19.768], [9.797, 3.953, 15.695]]}, "structure_after_r2SCAN": {"cell_angstrom": [10.5, 10.5, 30.0], "elements": "Si O O Si Si O O O O Si O O O Si O Si O Si O O O O Si O Si Si Si Si O O Si O O O Si Si Si Si O O O O Si O O O Si O O O O O O O O Si O O O O O O O O O Si O Si O Si O Si O O O Hf O O Hf O Hf Hf Hf O O Hf Hf O Hf O O O Hf O Hf O O O O O Hf Hf O O Hf O Hf O O O O O O Hf Hf O O Hf O O O O O Hf O Hf O O O Hf O Hf O O O Hf Hf O O Hf O O O O O O O O Ga Ga O Ga Ga O O O O O Ga Ga O Ga Ga Ga O O O O O O Ga O Ga Ga", "tags": "011110101110101011011100011100110011010010000101001111111101111000100001212211212121211222211211112122212211112111122122121122222212211212112121111111111111111111111111111111", "positions_angstrom": [[6.169, 8.598, 8.663], [6.813, 9.713, 11.528], [9.8, 3.168, 9.892], [9.957, 9.889, 11.179], [8.016, 4.837, 13.166], [3.147, 6.063, 6.904], [1.985, 7.327, 11.456], [7.966, 6.501, 6.161], [5.399, 8.093, 9.988], [6.324, 8.198, 11.332], [0.269, 3.937, 12.348], [3.481, 0.656, 8.324], [6.407, 4.804, 13.274], [1.668, 5.991, 7.594], [8.712, 6.172, 13.754], [1.436, 3.488, 6.295], [1.449, 3.066, 14.571], [1.515, 8.399, 12.526], [7.749, 8.847, 8.855], [10.493, 10.21, 14.922], [5.077, 1.14, 10.362], [2.788, 8.641, 13.449], [9.06, 3.06, 6.641], [9.16, 4.525, 7.285], [2.323, 1.757, 8.512], [9.863, 4.276, 11.053], [5.242, 3.673, 13.025], [1.558, 6.12, 10.537], [2.502, 4.258, 5.282], [5.231, 5.897, 5.504], [8.625, 7.738, 9.651], [8.375, 4.504, 11.635], [0.892, 1.212, 9.033], [1.892, 6.64, 9.074], [4.404, 8.715, 13.56], [9.574, 0.447, 13.776], [6.396, 6.218, 6.648], [10.14, 6.6, 14.39], [6.425, 4.864, 7.585], [9.197, 1.808, 7.674], [2.306, 7.993, 17.161], [5.918, 7.503, 7.504], [6.14, 3.351, 7.008], [2.119, 2.193, 6.959], [5.834, 2.175, 8.078], [2.948, 2.882, 9.5], [3.899, 4.96, 5.932], [4.769, 10.268, 13.356], [10.445, 3.09, 5.7], [4.702, 3.563, 6.259], [4.207, 3.767, 14.219], [3.978, 8.252, 18.98], [2.445, 4.877, 11.001], [2.363, 2.44, 12.068], [5.337, 7.771, 12.565], [3.116, 3.429, 10.998], [4.618, 3.694, 11.545], [9.371, 0.6, 10.244], [7.493, 2.953, 6.126], [10.491, 5.679, 10.573], [7.634, 7.248, 10.9], [9.85, 8.507, 10.354], [0.357, 7.622, 13.392], [9.209, 6.753, 8.492], [0.376, 6.528, 6.674], [5.028, 0.92, 8.742], [9.148, 9.954, 12.587], [9.854, 1.72, 9.157], [5.696, 10.062, 8.242], [9.309, 6.097, 7.044], [1.32, 4.409, 7.655], [1.093, 2.728, 13.028], [7.586, 9.505, 22.711], [7.641, 8.172, 19.014], [2.332, 1.769, 24.477], [5.836, 3.141, 23.001], [4.073, 5.669, 18.602], [0.903, 5.58, 18.326], [4.088, 5.724, 24.104], [2.282, 8.084, 20.87], [2.336, 3.139, 23.004], [5.817, 9.362, 19.117], [9.335, 8.391, 23.004], [4.123, 0.301, 18.674], [5.839, 4.579, 24.528], [7.569, 1.522, 20.431], [0.62, 6.83, 20.351], [7.584, 6.979, 22.52], [0.588, 5.726, 24.104], [0.583, 6.978, 22.52], [9.336, 7.02, 24.477], [9.435, 9.911, 17.221], [2.225, 9.558, 18.738], [5.838, 9.829, 24.527], [2.457, 4.136, 19.0], [5.414, 1.083, 16.468], [9.344, 5.636, 20.13], [7.803, 2.664, 18.706], [2.333, 7.019, 24.479], [2.913, 3.061, 17.016], [2.335, 8.39, 23.005], [7.588, 5.726, 24.103], [4.081, 6.978, 22.521], [10.034, 2.284, 16.57], [0.586, 0.476, 24.102], [0.586, 9.503, 22.714], [0.598, 1.591, 20.402], [5.712, 5.694, 20.778], [0.476, 0.354, 18.792], [0.652, 3.096, 18.995], [0.582, 1.727, 22.518], [6.887, 3.139, 16.203], [4.309, 3.091, 19.125], [9.375, 4.059, 18.873], [7.545, 6.728, 20.398], [9.336, 9.829, 24.527], [4.079, 1.727, 22.518], [4.119, 7.105, 17.071], [0.588, 4.255, 22.714], [2.337, 9.828, 24.528], [2.371, 2.876, 20.794], [5.833, 1.77, 24.473], [2.307, 5.549, 20.5], [3.97, 6.823, 20.442], [2.339, 4.578, 24.529], [4.086, 0.476, 24.102], [9.333, 1.77, 24.473], [4.086, 4.254, 22.714], [5.834, 7.02, 24.476], [9.336, 3.141, 23.002], [9.254, 0.354, 20.628], [7.587, 0.477, 24.1], [4.085, 9.503, 22.714], [9.295, 2.913, 20.797], [4.664, 8.046, 15.031], [5.835, 8.391, 23.003], [4.082, 1.479, 20.431], [7.581, 1.73, 22.517], [6.02, 2.924, 20.893], [9.294, 9.44, 19.206], [9.337, 4.579, 24.527], [9.336, 8.052, 20.898], [7.587, 4.256, 22.712], [5.82, 8.156, 20.814], [6.046, 6.111, 16.224], [0.409, 5.295, 14.968], [6.097, 2.228, 13.092], [2.182, 0.263, 16.964], [7.196, 4.884, 16.854], [6.409, 7.882, 15.667], [7.806, 8.527, 14.854], [1.189, 6.535, 16.748], [3.725, 1.35, 17.063], [10.167, 7.377, 15.87], [10.491, 1.565, 13.08], [7.331, 0.245, 18.628], [8.256, 0.895, 14.587], [7.132, 5.124, 18.758], [7.221, 2.336, 14.57], [2.869, 3.996, 15.403], [5.808, 0.374, 20.641], [0.346, 0.686, 16.75], [6.865, 1.651, 17.4], [5.653, 0.539, 11.964], [0.501, 8.306, 18.984], [2.804, 5.722, 16.078], [8.578, 3.649, 14.182], [9.042, 4.736, 16.928], [2.337, 0.354, 20.452], [0.999, 9.748, 11.769], [9.268, 9.006, 15.708], [5.69, 8.501, 17.268], [5.678, 4.276, 19.614], [10.008, 3.743, 15.52]]}, "run_times": ["melt and quench of 2 cells with the learned potential PET-MAD, 64 runs (174 atoms): 2,351 to 6,699 s each on 4 vCPUs (AMD EPYC, Intel Xeon).", "r²SCAN relaxation, 128 runs (174 atoms): 99 to 1,350 s each on 16 vCPUs (AMD EPYC, Intel Xeon).", "HSE06 single point, 4 runs (174 atoms): 418 to 975 s each on 16 vCPUs (AMD EPYC, Intel Xeon)."]}